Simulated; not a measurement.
{"formula": "Ag3In2Ga5", "space_group": "C2/c", "property": "plasma frequency and Fermi velocity", "method": {"name": "r²SCAN", "program": "The DFT code and BoltzTraP2 26.3.1", "known_error": "In our tests on 28 metals, its plasma frequencies missed the measured ones by 13% in the median and were mostly too high, most of all in the magnets Fe and FeSn, at 1.7 and 2.6 times the measured."}, "notes": ["The sums over the Fermi surface are at 300 K, without spin–orbit coupling. The plasma frequency is Drude's, unscreened. All electrons are taken to have one mean free path λ, which isn't calculated. Correlations that make electrons heavier are left out."], "caution": "Some of these results are doubtful; see the notes after them.", "structure": {"cell": {"a": 11.994, "b": 12.309, "c": 5.798, "beta": 113.65}, "sites": [["Ag", "4e", 0, 0.016, 0.25], ["Ag", "8f", 0.1074, 0.3503, 0.6694], ["In", "8f", 0.1258, 0.2289, 0.1392], ["Ga", "4e", 0, 0.4678, 0.25], ["Ga", "8f", 0.1393, 0.1415, 0.6502], ["Ga", "8f", 0.2411, 0.496, 0.5093]], "relaxed_in": "r²SCAN", "starting_structure": "a calculated one from the Alexandria database"}, "values": {"plasma_frequency_eV": 5.42, "rms_fermi_velocity_1e5_m_per_s": 8.33, "resistivity_times_mean_free_path_1e-16_ohm_m2": 14.8, "lowest_plasma_frequency_eV": 4.15, "highest_plasma_frequency_eV": 6.24, "resistivity_times_mean_free_path_along_best_axis_1e-16_ohm_m2": 11.8, "resistivity_times_mean_free_path_along_worst_axis_1e-16_ohm_m2": 23.1}, "ground_state": {"method": "r²SCAN", "program": "dft", "energy_above_hull_meV_per_atom": 89, "magnetic_order": "none"}, "notes_on_the_results": {"notes": ["The plasma frequency is 6.24 eV at 5° from c, 5.67 at 5° from the normal to the bc plane and 4.15 along b, with a root mean square of 5.42. On their own k-mesh, these sums have 0.32 states per eV and atom at the Fermi level.", "The resistivity times λ is 11.8 × 10⁻¹⁶ Ω m² at 4° from c, 13.4 at 4° from the normal to the bc plane and 23.1 along b, with a harmonic mean of 14.8.", "A check of the slopes at some points suggests that the interpolation makes the plasma frequency about 6% too low.", "The remaining notes are on the crystal's structure and ground state.", "The crystal's relaxation moved far from the starting structure."]}, "run_times": {"this_property": ["r²SCAN single point with band energies, 25 runs (20 atoms, 120 k-points): from 29 s (bands at 60 k-points) to 5.6 min (bands at 866 k-points) on 16 vCPUs, summing to 72 min.", "BoltzTraP2, band interpolation and Boltzmann transport, 4 runs (20 atoms): from 6 s (8 bands, 60 irreducible k-points) to 12 s (10 bands, 1,208 irreducible k-points) on 4 vCPUs (AMD EPYC), summing to 30 s.", "BoltzTraP2, band interpolation and Boltzmann transport, 2 runs (20 atoms, 10 bands): 32 s (3,208 irreducible k-points) and 3.2 min (9,522 irreducible k-points) on 32 vCPUs (AMD EPYC).", "Together these used 21 vCPU-hours."]}}